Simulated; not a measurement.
{"formula": "C22H16N2O14", "space_group": "P-1", "property": "refractive index and optical absorption", "method": {"name": "r²SCAN+rVV10 by independent particles, moved to HSE06's gap, without excitons, local fields, phonons or spin–orbit coupling", "program": "dft", "known_error": "In our tests on three crystals of molecules or rare-gas atoms the refractive index was 6 to 9% too high, partly because their relaxed cells are denser than the measured ones."}, "notes": ["Local fields, which are strong in a molecule or a molecular ion, would lower the index most along its bonds, and can halve the birefringence, though they hardly changed a carbonate's.", "The onsets rest on HSE06's gap, which is too narrow in such crystals, and leave out excitons, which lower a real edge and so take back much of that error, or reverse it. In our two tests, that gap lay 0.3 and 0.4 eV above the measured edge of absorption.", "Coordinates of k are in the reciprocal axes of the conventional cell.", "The remaining notes are on the crystal's structure and ground state.", "In a crystal of molecules, the gap in r²SCAN+rVV10 was typically 35 to 45% narrower than by G₀W₀ in our tests."], "values": {"refractive_index_at_long_wavelengths": 1.81, "electronic_permittivity": 3.29, "refractive_index_at_589_nm": 1.88, "refractive_index_at_589_nm_by_polarisation": {"at 38° from a": 1.59, "at 48° from b": 1.92, "at 12° from c": 2.09}, "birefringence_at_long_wavelengths": 0.427, "birefringence_at_589_nm": 0.501, "abbe_number": 15, "onset_of_direct_absorption_at_1_per_μm_eV": 3.86, "onset_above_band_gap_eV": 0.01, "onset_of_direct_absorption_at_10_per_μm_eV": 3.86, "direct_absorption_at_589_nm_per_μm": 0, "efficiency_of_an_ideal_solar_cell_0.5_μm_thick_by_direct_absorption_percent": 0.1}, "structure": {"cell": {"a": 7.714, "b": 7.996, "c": 8.558, "alpha": 78.73, "beta": 80, "gamma": 81.07}, "sites": [["C", "2i", 0.0257, 0.072, 0.3421], ["C", "2i", 0.0425, 0.1628, 0.4575], ["C", "2i", 0.1594, 0.5488, 0.0591], ["C", "2i", 0.2967, 0.4204, 0.991], ["C", "2i", 0.3185, 0.4193, 0.826], ["C", "2i", 0.3308, 0.9121, 0.8811], ["C", "2i", 0.4089, 0.3095, 0.0874], ["C", "2i", 0.4306, 0.7988, 0.1481], ["C", "2i", 0.4536, 0.3081, 0.7566], ["C", "2i", 0.4533, 0.799, 0.9832], ["C", "2i", 0.4679, 0.2982, 0.5832], ["H", "2i", 0.0438, 0.1245, 0.2147], ["H", "2i", 0.0611, 0.6281, 0.2542], ["H", "2i", 0.0801, 0.2913, 0.4291], ["H", "2i", 0.1299, 0.0792, 0.8782], ["H", "2i", 0.2302, 0.5052, 0.7517], ["H", "2i", 0.3243, 0.884, 0.2018], ["H", "2i", 0.3895, 0.8182, 0.5788], ["H", "2i", 0.3928, 0.3113, 0.2155], ["O", "2i", 0.029, 0.1776, 0.7251], ["O", "2i", 0.0821, 0.6689, 0.9759], ["O", "2i", 0.1328, 0.5233, 0.2191], ["O", "2i", 0.2068, 0.012, 0.958], ["O", "2i", 0.3442, 0.9152, 0.7358], ["O", "2i", 0.356, 0.3677, 0.4992], ["O", "2i", 0.3853, 0.7985, 0.4688], ["N", "2i", 0.0154, 0.0913, 0.6153]], "relaxed_in": "r²SCAN+rVV10", "starting_structure": "a measured one from the Crystallography Open Database"}, "ground_state": {"method": "r²SCAN+rVV10", "program": "dft", "energy_above_hull_meV_per_atom": 237, "magnetic_order": "none"}, "notes_on_the_results": {"notes": ["Every transition is moved up by 0.86 eV, which makes the least direct gap 3.86 eV, as in HSE06. That is also its band gap.", "The transition across r²SCAN+rVV10's least direct gap, at the zone-boundary point k = (0.5, 0.5, 0), is allowed: its Kane energy 2|p|²/m is 1.35 eV, as a mean over polarisations.", "Some polarisation reaches 1 per μm at 3.86 eV, and at 4.31 eV all of them do, a spread of 0.45 eV. The first polarisation lies at 32° from c and the last at 46° from a, 79° apart.", "Up to 11 eV, the mean ε₂, smoothed by 0.1 eV, has peaks of 5.2 at 5.3 eV, 0.88 at 7.6 eV and 1.4 at 9.9 eV."]}, "run_times": {"this_property": ["HSE06 single point with band energies (54 atoms, 3×3×3 k-mesh, bands at 9 k-points): 34 s on 32 vCPUs (Intel Xeon).", "r²SCAN+rVV10 single point with independent-particle optics (54 atoms, 48 k-points, 225 bands, k·p interpolation between the k-points): 37 s on 16 vCPUs (AMD EPYC).", "r²SCAN+rVV10 single point with independent-particle optics (54 atoms, 48 k-points, 1 k-point for the optics, 75 empty bands): 22 s on 16 vCPUs (AMD EPYC).", "Together these used 34 vCPU-minutes."]}}